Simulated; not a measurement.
{"formula": "Ge", "space_group": "Fd-3m", "property": "point defect", "of": {"defect": "interstitial Li"}, "method": {"name": "r²SCAN supercell at one k-point, searched from several starting structures in PBEsol, corrected for its size, and set against HSE06's band edges, with the energies of the states that are stable or nearly so from a larger supercell of 128 atoms", "program": "VASP 6.6.1, with our DFT code for the band edges and the permittivity, and pydefect 0.10.1 for the correction", "known_error": "This sort of defect wasn't checked systematically, but donors' levels deeper than 0.1 eV were 0.4 eV from measured ones on average, and anion vacancies' 0.6 eV; formation energies were 0.5 eV off for Schottky and Frenkel pairs, nearly all in halides, and a like calculation of neutral oxygen vacancies was 0.8 eV off; those tests had no larger supercell. This method failed a later check on impurities in Ge, which was that check's only host with a gap under 1 eV. It missed 7 of 21 measured levels, and we allowed at most a fifth. With each missed one put at a band edge, it was off by 24% of the gap on average, and a guess of mid-gap by 23%. That leaves out 9 more, which it hadn't settled or hadn't been run for."}, "caution": "Some of these results are doubtful; see the notes after them.", "values": {"host_band_gap_eV": 0.77, "stable_charges": [1, 0], "transition_levels": [{"charges": "+1/0", "above_valence_band_eV": 0.76, "below_conduction_band_eV": 0.0, "kind": "shallow donor"}], "formation_energy_with_fermi_level_at_valence_band_top_eV": {"+1": 0.29, "0": 1.06}, "formation_energy_with_fermi_level_in_mid_gap_eV": 0.68, "growth_for_these_energies": {"favours_the_defect": "most", "chemical_potentials_from_elements_at_0_K_eV": {"Li": -0.6}, "in_equilibrium_with": ["solid LiGe from the Materials Project"]}}, "measured": ["Measured on Ge (Fd-3m): defect level below the conduction band 0.0093 eV (for Li, donor, interstitial, dilute limit).", "Measured on Ge (Fd-3m): defect level below the conduction band 0.0093 eV (for Li, donor, interstitial)."], "structure": {"origin_choice": 2, "cell": {"a": 5.673}, "sites": [["Ge", "8a", 0.125, 0.125, 0.125]], "relaxed_in": "r²SCAN", "starting_structure": "a measured one from the Crystallography Open Database"}, "ground_state": {"method": "r²SCAN", "program": "our DFT code", "energy_above_hull_meV_per_atom": 0, "magnetic_order": "none"}, "notes_on_the_results": {"notes": ["Charges from +1 to −1 were calculated, in a supercell of 54 atoms whose images lie 12.0 Å apart. There, at one mean-value k-point, away from Γ, VASP relaxed five defect structures with PBEsol, and then, with r²SCAN, the best at each charge that the defect held. A relaxation stops, often at its first step in the second functional, once it is predicted to gain under 4 meV more in the first or 8 meV in the second, and that gain is counted. One that runs out of steps may have up to 50 meV left. The size correction (after Kumagai and Oba) uses a static permittivity of 17.5. Across a direct gap of only 0.37 eV that permittivity may be too large, and so the correction too small.", "Aligned by the mean electrostatic potential, HSE06's valence-band top lies 0.12 eV below r²SCAN's, and its conduction-band bottom 0.24 eV above r²SCAN's, whose gap is 0.41 eV with the supercell's settings. Unless it is said below, a deep level stays put while those edges move, so its depth changes by that edge's shift.", "With r²SCAN, VASP also relaxed the states that are stable or nearly so in a larger supercell, of 128 atoms whose images lie 16.0 Å apart, and corrected them likewise. That changed their energies by −0.01 eV at +1. The results include those changes, while the structures and any other state's energy are the first cell's. Counting from the valence-band top, the first cell alone gave (+1/0) shallow, under 0.01 eV from the conduction-band bottom by a hydrogen-like model.", "The level (+1/0) is shallow: no deeper state of its electron was found by a search that began in PBEsol, and a hydrogen-like model with a calculated band mass of 0.048 free-electron masses binds it by under 0.01 eV.", "At a charge of +1, it has 10 Ge at 2.52 to 2.87 Å.", "These energies put the crystal 1 meV per atom above its competing phases of other formulas, which is within the functional's error, so it is taken as level with them, which narrows the chemical potentials' range or fixes them. From its element at 0 K, whatever else that would form, it costs 0.60 eV less.", "With so narrow a gap in r²SCAN the bands are far from parabolic, so the band mass is rough, and so is a shallow level's depth. Only the nearest neighbours are listed, so longer bonds may be left out.", "The remaining notes are on the crystal's structure and ground state.", "In r²SCAN, a gap as narrow as this crystal's is often half the real one, or less."]}, "run_times": {"this_property": ["Our DFT code, r²SCAN single point (2 atoms, 6×6×6 k-mesh): 4 s on 4 vCPUs (Intel Xeon).", "Our DFT code, HSE06 single point with band energies (2 atoms, 7×7×7 k-mesh, bands at 3 k-points): 10 s on 16 vCPUs (AMD EPYC).", "Our DFT code, r²SCAN single point with band energies (2 atoms, 7×7×7 k-mesh, bands at 4 k-points): 5 s on 4 vCPUs (Intel Xeon).", "Our DFT code, r²SCAN DFPT Γ-point phonons, permittivity and Born charges with their ground state (2 atoms, 9×9×9 k-mesh, 9×9×9 k-mesh for the density and further k-points of its own for the field's response): 20 s on 4 vCPUs (Intel Xeon).", "pydefect, finite-size charge corrections, 6 runs: 2 to 3 s each on 4 vCPUs (AMD EPYC), summing to 13 s.", "Its runs, timed or not, include those on the perfect crystal, and any on an element, but not those behind its hull of competing phases."]}}